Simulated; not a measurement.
{"formula": "YPt2GeSi", "space_group": "P4/nmm", "property": "electric field gradients and quadrupole couplings", "method": {"name": "r²SCAN", "program": "dft", "known_error": "These runs use's own PAW data, which differ from the ground state's."}, "notes": ["The gradients are for atoms at rest. Vzz is the tensor's principal value of largest size. A coupling is the size of eQVzz/h, for the isotope's tabulated quadrupole moment Q (Stone, IAEA, INDC(NDS)-0833, 2021). A site's number counts its element's sites in the structure's order.", "Spin–orbit coupling is left out, which can move the gradients at and beside Pt. In our tests it moved some heavy elements' by next to nothing, and Bi's in Bi₂Se₃ by over half."], "caution": "Some of these results are doubtful; see the notes after them.", "values": {"sites": {"Y": {"Vzz_1e21_V_per_m2": 1.24, "asymmetry": 0.0}, "Pt1": {"Vzz_1e21_V_per_m2": -4.9, "asymmetry": 0.0, "Vzz_axis": "along c"}, "Pt2": {"Vzz_1e21_V_per_m2": 4.97, "asymmetry": 0.0, "Vzz_axis": "along c (towards a neighbouring Ge)"}, "Ge": {"Vzz_1e21_V_per_m2": -1.32, "asymmetry": 0.0, "isotope": "73Ge", "quadrupole_coupling_size_MHz": 6.25, "highest_NQR_line_MHz": 1.04}, "Si": {"Vzz_1e21_V_per_m2": -2.08, "asymmetry": 0.0}}}, "structure": {"origin_choice": 2, "cell": {"a": 4.221, "c": 9.98}, "sites": [["Y", "2c", 0.25, 0.25, 0.2564], ["Pt", "2a", 0.75, 0.25, 0], ["Pt", "2c", 0.25, 0.25, 0.6165], ["Ge", "2c", 0.25, 0.25, 0.8616], ["Si", "2b", 0.75, 0.25, 0.5]], "relaxed_in": "r²SCAN", "starting_structure": "a calculated one from the Open Quantum Materials Database"}, "ground_state": {"method": "r²SCAN", "program": "dft", "energy_above_hull_meV_per_atom": 11, "magnetic_order": "none"}, "notes_on_the_results": {"notes": ["By Löwdin's projections in the DFT code, Pt1's d orbitals hold 9.01 electrons, and dxy + dx²−y² − (dxz + dyz)/2 − dz² is 0.00, with z along the axis of Vzz; Pt2's d orbitals hold 8.93 electrons, and dxy + dx²−y² − (dxz + dyz)/2 − dz² is −0.05, with z along the axis of Vzz. These counts move charge from anions to cations, so they compare only between sites with like neighbours, and to about 0.03 electron. A positive imbalance makes Vzz more positive, but uneven p orbitals, which aren't counted, often outweigh it.", "The gradient at Pt1 and Pt2 is what is left of large parts that cancel.", "At Y, Ge and Si, a coarser mesh of k-points may change the gradient by up to a quarter, or by 0.04 × 10²¹ V/m² where it is small.", "We haven't compared a gradient at Pt1 and Pt2 with measurement, so the known error doesn't cover it.", "The remaining notes are on the crystal's structure and ground state.", "Another structure of this formula, one from OQMD in space group P4/nmm too but with its atoms arranged differently, lies 11 meV per atom below the crystal."]}, "run_times": {"this_property": ["r²SCAN single point with electric field gradients (10 atoms, 2,250 k-points): 89 s on 4 vCPUs (Intel Xeon).", "r²SCAN single point with electric field gradients on a coarser k-mesh as a check (10 atoms, 1,024 k-points): 1.7 min on 4 vCPUs (Intel Xeon).", "r²SCAN single point (10 atoms, 486 k-points): 16 s on 4 vCPUs (AMD EPYC).", "Together these used 14 vCPU-minutes."]}}